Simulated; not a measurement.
{"formula": "RhPO4", "space_group": "Imma", "property": "relaxed structure and formation energy", "method": {"name": "r²SCAN", "program": "dft", "known_error": "On oxides and halides in our tests, it missed measured formation enthalpies by 0.07 eV per atom and volumes by 1% on average. Its competing phases and elements may have used any of our builds. Put on one zero, their energies agreed within 0.13 meV per atom in nine of ten, but about one magnetic run in fifty ended in another state."}, "notes": ["A learned potential took the relaxation's first steps, and DFT finished it. No distortion of lower symmetry was looked for, except any that an order of spins or orbitals brings, so the crystal may be unstable against one.", "In our tests the cohesive energies of 22 transition metals missed by 0.4 eV per atom on average, and a compound carries its elements' errors in proportion.", "A label such as Rh1 counts that element's sites, in the structure's order.", "The formation energy is relative to fcc Rh, black P (measured enthalpies usually start from red P or else from white P, which lies higher) and O₂ molecules.", "Our list of phases has no other structure of this formula, so none was compared.", "In our tests on compounds of Rh, Ir, Pd, Pt or Au with oxygen or a halogen, the gap in r²SCAN was typically 30 to 50% narrower than HSE06's, which may itself be too wide."], "values": {"formation_energy_eV_per_atom": -1.72, "energy_above_hull_meV_per_atom": 0, "cohesive_energy_eV_per_atom": 5.09, "band_gap_eV": 1.51, "gap_is_direct": false, "least_direct_gap_eV": 1.54, "density_g_per_cm3": 4.48, "volume_Å3_per_atom": 12.22, "magnetic_order": "none", "dimensions_of_bonding": 3, "is_polar": false, "nearest_neighbours_Å": {"P–O": 1.49, "Rh–O": 2.01}, "neighbours": {"Rh1 and Rh2": "6 O at 2.01 to 2.06 Å [RhO₆ octahedron, angles 72 to 103°]", "P1 and P2": "4 O at 1.49 to 1.61 Å", "O1 and O4": "1 P at 1.49 to 1.51 Å and 1 Rh at 2.01 to 2.04 Å (P–O–Rh 138 to 139°)", "O2 and O3": "1 P at 1.58 to 1.61 Å and 2 Rh at 2.02 to 2.06 Å"}, "shortest_distances_of_other_pairs_Å": {"Rh–Rh": 3.12}, "lowest_mixture_of_other_formulas": [{"formula": "RhP3O9", "space_group": "P-1", "share_of_atoms": 0.722, "formation_energy_eV_per_atom": -2.007, "structure_is_by_analogy": true}, {"formula": "Rh2O3", "space_group": "Pbca", "share_of_atoms": 0.278, "formation_energy_eV_per_atom": -0.894, "structure_is_from": "the Materials Project"}], "energy_above_that_mixture_meV_per_atom": -22}, "structure": {"cell": {"a": 10.419, "b": 13.165, "c": 6.413}, "sites": [["Rh", "4a", 0, 0, 0], ["Rh", "8g", 0.25, 0.1314, 0.25], ["P", "4e", 0, 0.25, 0.0808], ["P", "8g", 0.25, 0.5758, 0.25], ["O", "8h", 0, 0.1535, 0.9522], ["O", "8i", 0.1223, 0.25, 0.2267], ["O", "16j", 0.1373, 0.0069, 0.2223], ["O", "16j", 0.2243, 0.1386, 0.5604]], "relaxed_in": "r²SCAN", "before_relaxation": {"source": "a calculated one from the Materials Project", "space_group": "Imma", "cell": {"a": 10.409, "b": 13.156, "c": 6.408}, "sites": [["Rh", "4a", 0, 0, 0], ["Rh", "8g", 0.25, 0.1315, 0.25], ["P", "4e", 0, 0.25, 0.0802], ["P", "8g", 0.25, 0.576, 0.25], ["O", "8h", 0, 0.1536, 0.9519], ["O", "8i", 0.122, 0.25, 0.2261], ["O", "16j", 0.1374, 0.0066, 0.2224], ["O", "16j", 0.2244, 0.1384, 0.5605]]}}, "notes_on_the_results": {"notes": ["The hull is built from a list of measured and predicted phases of these elements, in the same method. Most of those were relaxed by a learned potential and then loosely by DFT, which in a few left the potential's cell as it was. Where a further search of such a phase's structure and magnetic order ended lower and lowers the hull, that result counts.", "Through its 6 O, Rh1 shares corners with 4 Rh (Rh–O–Rh 121°) and 6 P. Through its 6 O, Rh2 shares edges with 1 Rh and 1 P, and corners with 2 Rh (Rh–O–Rh 121°) and 4 P. Through its 4 O, P1 shares corners with 6 Rh. Through its 4 O, P2 shares an edge with 1 Rh, and corners with 4 Rh.", "The relaxed crystal is itself among the listed phases, one from the Materials Project, and the Materials Project or the COD lists a sample in its space group.", "No moments survive from a start with parallel spins.", "The band gap is indirect, from a point near k = (0.35, 0, 0) to Γ. At their nearest, the two edges' k-points lie 0.21 Å⁻¹ apart. The least direct gap lies at a point near k = (0.22, 0, 0). Here k is in the reciprocal axes of the conventional cell."]}, "run_times": {"relaxation_and_ground_state": ["The learned potential PET-MAD, first guess at the structure, which DFT may not use (36 atoms): 15 s on 4 vCPUs (AMD EPYC).", "r²SCAN single point (36 atoms, 24 k-points, spin-polarised): 24 s on 4 vCPUs (AMD EPYC).", "r²SCAN single point (36 atoms, 96 k-points): 12 s on 16 vCPUs (AMD EPYC).", "r²SCAN relaxation (36 atoms, 24 k-points, 5 steps): 13 s on 16 vCPUs (AMD EPYC).", "r²SCAN single point with band energies, 2 runs (36 atoms, 24 k-points): 10 s (bands at 11 k-points) and 19 s (bands at 45 k-points) on 16 vCPUs (AMD EPYC).", "Together these used 17 vCPU-minutes."]}}